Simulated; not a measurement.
{"formula": "Sr2CuO2F2", "space_group": "I4/mmm", "property": "phonon spectrum", "method": {"name": "harmonic phonons by finite displacements in r²SCAN", "program": "The DFT code for the forces and phonopy 4.13 for the dynamical matrices, with our own scripts for the force constants, their interpolation and the sums", "known_error": "In our tests of r²SCAN on magnetic insulators, mostly with a U, the highest optical frequency at Γ, without any longitudinal shift, was typically 1% from the measured one and at worst 35% (17 crystals), and the entropy, which lacks the spins' part, up to 22% too low (4). Those tests had phonopy's usual interpolation, and not this one, which hasn't been tested against measurement. It's least sure for the softest sound waves, which it can make too stiff or too soft, and so for the displacements, above all in layers, chains or molecules."}, "notes": ["The force constants are from frozen waves at 5 distinct wavevectors, on a superlattice that is at least 7 Å across.", "Its magnetic state has less symmetry than its space group, as has any distortion that comes with it, which can split modes, and where it makes two kinds of one named point, the softer is listed.", "On a superlattice under 10 Å across the displacements may be off by 5% or more, since it has few of the long waves on which they rest.", "The sums over the modes are given whether or not the crystal survives to each temperature, and leave out anharmonicity, thermal expansion and the spins' part.", "An instability between the calculated wavevectors could be missed, as could a weak one to a uniform strain.", "The Debye temperature is that of a Debye spectrum with the same mean frequency, and can lie far from the usual one, which rests on the sound waves.", "Wavevectors q are in the reciprocal axes of the conventional cell.", "The remaining notes are on the crystal's structure and ground state.", "r²SCAN can choose the wrong magnetic order, or give one to a crystal that really has none."], "caution": "Some of these results are doubtful; see the notes after them.", "structure": {"cell": {"a": 3.957, "c": 12.812}, "sites": [["Sr", "4e", 0, 0, 0.3658], ["Cu", "2a", 0, 0, 0], ["O", "4c", 0, 0.5, 0], ["F", "4d", 0, 0.5, 0.25]], "relaxed_in": "r²SCAN", "starting_structure": "a calculated one from the Materials Project"}, "values": {"has_imaginary_modes": false, "highest_frequency_cm-1": 492, "optical_frequencies_at_gamma_cm-1": [126, 126, 146, 146, 146, 230, 233, 233, 233, 251, 252, 320, 320, 332, 332, 381, 473, 473], "frequencies_at_zone_boundary_cm-1": {"q = (0, 0, 1)": [67, 67, 80, 80, 110, 148, 164, 164, 180, 192, 232, 232, 285, 317, 317, 335, 335, 350, 402, 473, 473], "q = (1/2, 0, 1/2)": [103, 108, 108, 120, 149, 181, 188, 188, 226, 237, 260, 278, 278, 284, 288, 295, 330, 330, 393, 425, 444], "q = (1/2, 1/2, 0)": [127, 132, 134, 161, 174, 182, 187, 188, 196, 218, 222, 248, 250, 272, 272, 276, 316, 340, 349, 442, 492]}, "dispersion_cm-1": {"(ζ, 0, 0)": {"ζ = 0": [0, 0, 0, 126, 126, 146, 146, 146, 230, 233, 233, 233, 251, 252, 320, 320, 332, 332, 381, 473, 473], "ζ = 1/4*": [60, 74, 118, 121, 127, 163, 172, 173, 223, 234, 242, 247, 261, 262, 308, 318, 330, 360, 360, 452, 459], "ζ = 1/2*": [96, 108, 108, 136, 140, 181, 183, 194, 225, 238, 265, 276, 278, 278, 290, 295, 330, 331, 392, 425, 444], "ζ = 3/4*": [87, 91, 100, 115, 146, 170, 170, 173, 197, 201, 246, 254, 289, 307, 312, 315, 332, 361, 362, 452, 459], "ζ = 1": [67, 67, 80, 80, 110, 148, 164, 164, 180, 192, 232, 232, 285, 317, 317, 335, 335, 350, 402, 473, 473]}, "(ζ, ζ, 0)": {"ζ = 0": [0, 0, 0, 126, 126, 146, 146, 146, 230, 233, 233, 233, 251, 252, 320, 320, 332, 332, 381, 473, 473], "ζ = 1/8*": [43, 43, 95, 119, 136, 159, 160, 161, 224, 225, 243, 249, 253, 254, 308, 325, 326, 351, 369, 453, 474], "ζ = 1/4*": [80, 82, 125, 142, 156, 172, 188, 191, 221, 226, 242, 247, 248, 276, 296, 303, 330, 342, 394, 404, 478], "ζ = 3/8*": [107, 115, 141, 151, 174, 176, 187, 198, 218, 223, 234, 252, 254, 259, 268, 292, 329, 346, 347, 430, 487], "ζ = 1/2": [127, 132, 134, 161, 174, 182, 187, 188, 196, 218, 222, 248, 250, 272, 272, 276, 316, 340, 349, 442, 492]}, "(0, 0, ζ)": {"ζ = 0": [0, 0, 0, 126, 126, 146, 146, 146, 230, 233, 233, 233, 251, 252, 320, 320, 332, 332, 381, 473, 473], "ζ = 1/4*": [19, 19, 38, 119, 119, 148, 151, 151, 220, 225, 233, 233, 262, 266, 320, 320, 333, 333, 386, 473, 473], "ζ = 1/2*": [38, 38, 72, 106, 106, 149, 157, 157, 201, 212, 233, 233, 274, 300, 319, 319, 334, 334, 395, 473, 473], "ζ = 3/4*": [55, 55, 91, 91, 98, 149, 162, 162, 186, 198, 232, 232, 282, 318, 318, 335, 335, 335, 401, 473, 473], "ζ = 1": [67, 67, 80, 80, 110, 148, 164, 164, 180, 192, 232, 232, 285, 317, 317, 335, 335, 350, 402, 473, 473]}}, "density_of_states": {"bin_width_cm-1": 25, "percent_of_modes": [0, 0, 1, 4, 8, 6, 9, 8, 7, 9, 9, 8, 6, 8, 2, 3, 2, 2, 3, 2]}, "mean_frequency_cm-1": 245, "mean_frequency_by_element_cm-1": {"Sr": 152, "Cu": 205, "O": 340, "F": 264}, "debye_temperature_of_the_mean_frequency_K": 471, "widest_gap_cm-1": 0, "zero_point_energy_meV_per_atom": 45.6, "vibrational_free_energy_meV_per_atom": {"50 K": 45, "100 K": 44, "200 K": 32, "298 K": 10, "600 K": -95, "1000 K": -294}, "vibrational_entropy_J_per_K_mol_atoms": {"50 K": 1.3, "100 K": 6.1, "200 K": 16.7, "298 K": 24.9, "600 K": 41.1, "1000 K": 53.6}, "isochoric_heat_capacity_J_per_K_mol_atoms": {"50 K": 3.5, "100 K": 10.9, "200 K": 19.1, "298 K": 21.9, "600 K": 24.1, "1000 K": 24.6}, "isochoric_specific_heat_at_298_K_J_per_g_K": 0.497, "mean_on_site_force_constant_N_per_m": {"Sr": 135, "Cu": 181, "O": 118, "F": 82}, "rms_displacement_along_one_axis_at_298_K_Å": {"Sr": 0.076, "Cu": 0.07, "O": 0.085, "F": 0.093}, "rms_displacement_along_one_axis_at_0_K_Å": {"Sr": 0.038, "Cu": 0.039, "O": 0.059, "F": 0.061}, "rms_displacement_by_axis_at_298_K_Å": {"Sr": {"c": 0.075, "perpendicular to c": 0.076}, "Cu": {"c": 0.08, "perpendicular to c": 0.064}, "O": {"c": 0.098, "perpendicular to c": 0.078}, "F": {"c": 0.098, "perpendicular to c": 0.091}}}, "ground_state": {"method": "r²SCAN", "program": "dft", "energy_above_hull_meV_per_atom": 22, "magnetic_order": "antiferromagnetic"}, "notes_on_the_results": {"notes": ["For the interpolation, each force constant is shared among its pair's periodic images, with weights that fall as the seventh power of their distance, and the shares are then adjusted to meet Born and Huang's conditions of rotational invariance and zero stress. That leaves the modes at the superlattice's own wavevectors as they were calculated.", "With so small a gap the electrons are smeared by 0.15 eV, as a metal's are, which can put some of them across it.", "The band gap in r²SCAN is too small for Born charges, so the LO–TO splitting is left out near Γ, and the top of each band of modes may be too low. So may the highest frequency, and any gap between the bands may be too wide or not be real.", "The zone's boundary is listed only where a wave doubles the cell. The softest mode there has 46% of its kinetic energy on Sr, 36% on Cu and 16% on O, and moves the atoms mostly perpendicular to c.", "The spectrum has no gap wider than 6 cm⁻¹.", "The forces are those of its calculated antiferromagnetic order at 0 K.", "The dispersion's lines are in the reciprocal axes of the conventional cell, and run from Γ up to the wave that doubles the primitive cell. A point with * is interpolated, which is least sure for the lowest branches, and can make a real mode imaginary, or an imaginary one real. On a superlattice under 10 Å across, a low mode with * can be off by half or more, as one was in our test of HfVGe. The moments make some equivalent directions unlike. Each line is only one of those, and its indices don't say which. Without the LO–TO splitting, its longitudinal modes may be too low at ζ = 0, and any interpolated point is less sure.", "The remaining notes are on the crystal's structure and ground state.", "Without a U, the gap in r²SCAN of a compound with moments on an open d shell can be several times too narrow."]}, "run_times": {"this_property": ["r²SCAN single point, 36 runs (spin-polarised): from 17 s (14 atoms, 512 k-points) to 1.7 min (28 atoms, 256 k-points) on 16 vCPUs (AMD EPYC), summing to 38 min.", "phonopy, phonon spectrum and thermal properties from given force constants (7 atoms): 1 s on 4 vCPUs (Intel Xeon).", "phonopy, phonon spectrum and thermal properties from given force constants (7 atoms): 2 s on 1 vCPU (Intel Xeon).", "phonopy, phonon density of states from given force constants (7 atoms): 1 s on 1 vCPU (Intel Xeon).", "phonopy, phonon dispersion from given force constants (7 atoms): 1 s on 1 vCPU (Intel Xeon).", "Together these used 10 vCPU-hours."]}}